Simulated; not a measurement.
{"film": "amorphous In–Ga–Zn oxide (In:Ga:Zn = 1:1:2)", "defect": "one H in an oxygen vacancy", "series": "Single H atoms in oxygen vacancies in amorphous In–Ga–Zn oxide (In:Ga:Zn = 1:1:2), from site to site", "method": "Plane-wave PAW DFT in our DFT code, at the one k-point (¼, ¼, ¼) and at the film's own fixed lattice. r²SCAN found the structures, with the middle of a smooth cutoff at 330 eV in the searches and then at 540 eV. HSE06, DD-PBE0 and HISS are single points at those structures, at 510 eV. DD-PBE0 has 1/ε∞ = 0.28 of exact exchange, by the film's calculated ε∞, and HISS is a double range-separated hybrid. An even number of electrons was relaxed without spin, and then tested for a lower magnetic state in r²SCAN, but in the hybrids only at saddles with a narrow gap. \"HSE06, relaxed\" is no single point, but has each structure converged again in HSE06. At each charge DFT relaxed starting structures about the site, and for a full shell that stayed there a learned potential proposed more. The lowest form at the site was taken, which needn't be the lowest in the cell. Where hops were searched, it then settled, step by step, into any lower minimum that it reaches with its electrons kept, either over less than 0.2 eV or, if that minimum is no hop away, by a way no higher than its lowest hop. Values are for the settled form unless they say otherwise. Only forms with the H on metal were searched, and a hydroxyl beside trapped electrons may lie lower. Further electrons count as the defect's if a metal within 4.2 Å of the H has a good share of them, so their trap may be a new bond beside it. Some starts at −1 moved metals or an O by 1 to 3 Å to make room for one, and how fast such a form arises is unknown. The learned potential followed up only the first round of those starts, and only where that gave a new or lower form. A formation energy has the Fermi level at the conduction edge, counts O from ½O₂ and H from ½H₂ at rest, and has Kumagai and Oba's correction for a charge's images. A level (q/q′) is the Fermi level at which those charges tie. Levels are counted from the same method's conduction edge in the perfect cell, with its atoms at rest, so a negative one is in the gap and a positive one in the band. That edge is at Γ, from a 2×2×2 mesh. Electrons that spread over more than a quarter of the atoms are the band's, and give no value. Atoms' shares and charges, lengths and harmonic wavenumbers are r²SCAN's. A free energy adds the ideal gas and three modes for each atom that comes or goes, and no other change in the film's vibrations or edges. To see whether the glass itself had relaxed, each full shell's form was undone, with any missing O put back in the best of up to 25 holes. A form one hop away wasn't, and may include such a gain. It's the end of one of the lowest few hops, and others may end lower. In, Ga and Zn count as bonded to O within 2.65, 2.35 and 2.5 Å, and to H within 2.45, 2.2 and 2.25. A bond to O is broken or made if it passes that by 0.15 Å on both sides. Coordinates are in Å from the O, the vacant site, the H or the middle of two H.", "film's_making": "The film is modelled by 8 cubic, periodic and stoichiometric cells of 162 atoms, with no surface and no hydrogen of their own. A learned potential cooled each from a melt, at 30 K/ps from 1,900 to 700 K, at no pressure. Most compositions were cooled more slowly, but those like this one then tend to crystallise. r²SCAN relaxed the cells to zero pressure, though a cube keeps a shear stress of about 1 GPa, and aged them: it put a vacancy (neutral, and +2) or a proton at each O, or a hydride beside each metal atom, relaxed, undid that and relaxed again, and kept any form that was over 0.04 eV lower with no O–O or metal–metal bond. A wider search can still find lower ones. A sputtered or ALD film isn't made so, and its structure may differ.", "known_errors": "At 34 sites r²SCAN's search was repeated with twice the effort and another seed. Of their 60 forms, 49 kept their energy within 0.05 eV. Seven came out lower, by up to 0.4 eV (about 30% of r²SCAN's gap), and four higher, by up to 0.75. Forms in five compositions were relaxed again in cells eight times as large, in r²SCAN at the lower cutoff and with no new search. Some bare vacancies then gave their electrons to the band, and fell by 0.4 to 1.5 eV (30% of r²SCAN's gap or more), so the small cell can hold forms that a film wouldn't. They were all three neutral ones whose filled level lay within 0.3 eV of the conduction edge, three of 13 from there to 0.7, and seven of nine at +1 within 0.6, but none of 13 deeper forms. With electrons kept at the defect, 39 levels moved by 0.05 eV (root mean square; 4% of that gap), and 81 formation energies by 0.06, but 20 others, in which more than five atoms move over 0.5 Å, by 0.18 (15%). At the same structures, 16 r²SCAN levels differed in VASP by 0.04 eV, and 40 formation energies by 0.07 (root mean squares; 3 and 5% of the gap). From each method's conduction edge, 29 levels lay on average 0.57 eV higher in r²SCAN than in the RPA with G₀W₀'s edge, and 0.40 higher in HSE06 (19 and 14% of G₀W₀'s gap). DD-PBE0's and HISS's differed from the RPA's by 2 and 5% of it (root mean squares), though their gaps are 17% wider. Those tests were made before starts that rearrange the film were added at −1. With about twice the starts, that form's energy then stayed within 0.05 eV at 11 of 16 sites, fell at two, by up to 0.7 eV (about half of r²SCAN's gap), and rose at three, by up to 0.5. In cells eight times as large, 20 forms with two electrons trapped beside one H were relaxed again too. Five of the nine whose filled level lay over r²SCAN's conduction edge or within 0.3 eV of it gave them to the band, but none of 11 deeper ones. With their electrons kept, their levels moved by 0.05 eV (root mean square; 3% of r²SCAN's gap). ", "lab_check": "We found no measured thermodynamic level or formation energy of this defect in an amorphous film, so those and their trends with composition are unchecked. In crystalline ZnO, r²SCAN makes H on an O site a shallow donor, as is observed. Five of hydrogen's harmonic wavenumbers in crystalline ZnO and In₂O₃ were 5.3% from measured ones in r²SCAN (root mean square, with the stretches' anharmonicity taken out), which just misses our bar of 5%. This defect's two were 8% low and 5% high. HSE06's gap of amorphous InGaZnO₄ is 21% under measured ones, and DD-PBE0's and HISS's are 8 to 9% over.", "cell": {"atoms": "In18 Ga18 Zn36 O90", "side_Å": 12.61, "film's_density_g/cm³": 5.67}, "site": "cell 3, site 120 (InZn2), an O that was chosen at random, apart from its cell's others", "that_O_in_the_perfect_film": {"its_metals_(and_how_many_O_each_has)": "Zn at 1.88 Å (4 O), Zn at 1.88 Å (4 O), In at 2.08 Å (5 O)", "Bader_charge_e": -1.27, "electron's_potential_energy_over_the_mean_at_O_eV": 0.44, "atoms_within_3.5_Å_xyz": "O 0.00 0.00 0.00; Zn -0.05 -1.86 -0.25; Zn -1.11 1.49 -0.28; In 0.52 0.39 1.98; O -1.08 1.86 1.69; O 2.39 0.92 -1.23; Zn 1.03 0.51 -2.62; O 2.36 -0.61 1.64; O 1.79 -2.12 -1.07; Zn 2.94 -0.71 -0.19; O 0.24 3.02 -0.70; Ga 1.95 2.42 -0.28; O -1.78 -2.42 -0.90; O 1.73 2.19 1.54; O -0.19 -0.94 -3.06; O -1.54 -1.92 2.27"}, "cell's_gap_eV": {"r²SCAN": 1.29, "HSE06": 2.4, "DD-PBE0": 3.38, "HISS": 3.33, "HSE06, relaxed": 2.46}, "calculated_static_permittivity_in_the_correction": 11.5, "charges": [{"charge": "+1", "starting_structures": "28", "hydrogen_is": "H on metal", "hydrogen": [{"nearest_O_Å": 2.873, "its_metals": "Zn at 1.66 Å (3 O), In at 1.86 Å (4 O)", "Bader_charge_e": -0.41}], "from_the_chosen_site_Å": 0.47, "film's_change": {"furthest_move": "Zn by 1.67 Å", "move_over_0.5_Å": "3 Zn and 1 O", "bonds_broken": "3 Zn–O", "bonds_made": "4 Zn–O"}, "atoms_within_3.5_Å_xyz": "H 0.00 0.00 0.00; Zn 0.19 -1.61 -0.37; In 0.77 0.57 1.59; O 2.53 -0.56 1.25; O -1.46 -2.19 -1.21; O -1.30 -1.81 1.89; O -0.46 2.33 1.73; O 1.94 -1.93 -1.37; O 2.51 1.04 -1.55; O 2.13 2.22 1.14; Zn 3.22 -0.56 -0.55; Zn -0.95 3.17 0.07; O -3.32 -0.36 0.26; O 0.98 -3.14 0.79; Zn 1.29 0.69 -3.10; Ga 2.17 2.64 -0.66", "H's_wavenumbers_cm⁻¹": [1527, 1084, 558], "formation_energy_eV": {"r²SCAN": 2.61, "HSE06": 2.64, "DD-PBE0": 3.07, "HISS": 3.17, "HSE06, relaxed": 2.69}, "of_which_the_images'_correction_in_r²SCAN_eV": 0.1, "a_lower_form_one_hop_away": {"hop": "from H on metal to a hydroxyl", "barrier_in_r²SCAN_eV": 1.49, "formation_energy_eV": {"r²SCAN": 2.55, "HSE06": 2.47, "DD-PBE0": 2.9, "HISS": 3.08, "HSE06, relaxed": 2.51}}, "to_add_for_a_free_energy_eV": {"for its O, against 0.2 bar of O₂": {"100 °C": -0.39}, "for its H, against 0.05 bar of H₂": {"100 °C": 0.31}, "note": "Those two gases can't be in equilibrium together. In H₂, water sets a far lower potential for O, which wasn't calculated."}}, {"charge": "0", "starting_structures": "7, of which 6 gave electrons to the conduction band", "hydrogen_is": "H on metal", "hydrogen": [{"nearest_O_Å": 2.775, "its_metals": "Zn at 1.63 Å (3 O), Zn at 1.82 Å (3 O)", "Bader_charge_e": -0.45}], "trapped_electrons": {"of_the_highest_filled_level": "Ga with 3 O has 21% (and gains 0.44 e), In with 4 O has 15% (and gains 0.34 e)", "closest_of_those_metals": "Ga–In at 2.65 Å, against 4.21 in the perfect film"}, "from_the_chosen_site_Å": 0.42, "film's_change": {"furthest_move": "Ga by 2.05 Å", "move_over_0.5_Å": "2 Ga, 1 In, 1 O and 1 Zn", "bonds_broken": "1 In–O and 2 Ga–O", "bonds_made": "2 Ga–O and 1 Zn–O"}, "trapped_electrons'_Kohn–Sham_level_eV": {"r²SCAN": -0.79, "HSE06": -1.54, "DD-PBE0": -2.48, "HISS": -2.3, "HSE06, relaxed": -1.45}, "formation_energy_eV": {"r²SCAN": 5.51, "HSE06": 5.47, "DD-PBE0": 5.52, "HISS": 5.82, "HSE06, relaxed": 5.48}}, {"charge": "−1", "starting_structures": "77, of which 43 gave electrons to the conduction band, 3 trapped their charge elsewhere in the film and 2 went to another place or bonding", "hydrogen_is": "H on metal", "hydrogen": [{"nearest_O_Å": 2.385, "its_metals": "Zn at 1.58 Å (3 O), In at 2.14 Å (5 O)", "Bader_charge_e": -0.45}], "trapped_electrons": {"of_the_highest_filled_level": "In with 4 O has 22% (and gains 0.70 e), Zn with 3 O has 19% (and gains 0.43 e)", "closest_of_those_metals": "In–Zn at 2.56 Å, against 3.21 in the perfect film"}, "from_the_chosen_site_Å": 1.78, "film's_change": {"furthest_move": "Zn by 0.52 Å", "move_over_0.5_Å": "1 Zn"}, "atoms_within_3.5_Å_xyz": "H 0.00 0.00 0.00; Zn -0.04 1.26 0.95; In -1.00 -1.40 -1.28; O 1.04 -1.17 -1.80; Zn 2.16 0.36 -1.41; Zn 1.03 -1.81 1.58; O -1.78 1.96 0.32; O -0.56 -2.55 0.62; Zn -0.92 1.82 -1.80; O 1.12 1.86 -1.98; O -1.73 0.24 -2.44; O 1.31 2.78 0.63; O -0.02 1.57 2.88; O -2.55 -0.74 2.05; O -2.87 -1.82 -0.49; Ga -2.91 1.07 1.49; O 3.38 0.68 0.15", "H's_wavenumbers_cm⁻¹": [1765, 567, 547], "trapped_electrons'_Kohn–Sham_level_eV": {"r²SCAN": -0.07, "HSE06": -0.68, "DD-PBE0": -1.55, "HISS": -1.19, "HSE06, relaxed": -0.75}, "formation_energy_eV": {"r²SCAN": 4.1, "HSE06": 3.68, "DD-PBE0": 3.31, "HISS": 3.61, "HSE06, relaxed": 3.65}, "of_which_the_images'_correction_in_r²SCAN_eV": 0.11, "to_add_for_a_free_energy_eV": {"for its O, against 0.2 bar of O₂": {"100 °C": -0.39}, "for its H, against 0.05 bar of H₂": {"100 °C": 0.29}, "note": "Those two gases can't be in equilibrium together. In H₂, water sets a far lower potential for O, which wasn't calculated."}}], "level_(+1/−1)_from_the_conduction_edge_eV": {"r²SCAN": 0.75, "HSE06": 0.52, "DD-PBE0": 0.12, "HISS": 0.22, "HSE06, relaxed": 0.48}, "that_level_with_the_lower_forms_one_hop_away_eV": {"r²SCAN": 0.78, "HSE06": 0.61, "DD-PBE0": 0.2, "HISS": 0.27, "HSE06, relaxed": 0.57}, "stable_charge_at_the_conduction_edge,_before_any_hop": {"r²SCAN": "+1", "HSE06": "+1", "DD-PBE0": "+1", "HISS": "+1", "HSE06, relaxed": "+1"}, "those_methods_agree_on_it": true, "notes": ["At charge +1, the film doesn't go back once the defect is undone, but in r²SCAN stays 0.16 eV over where it began.", "At charge 0, the form given is a separate and much higher structure, and not the lowest charge's form with one electron fewer, so no level is taken from it.", "At charge −1, in r²SCAN, the highest filled level lies over the conduction edge or within 0.3 eV of it, so in a larger cell the band may take its electrons."], "note_on_the_runs": "A run of rough relaxations has up to four, with the time of all and the steps of the longest.", "run_times": ["rough r²SCAN relaxations of a search, in our DFT code, 21 runs (162 atoms): 47 to 537 s each on 8 vCPUs (AMD EPYC).", "relaxations with a learned potential, and not DFT, 2 runs (162 atoms): 8 to 9 s each on one shared H100.", "rough r²SCAN relaxations of a search, in our DFT code, 32 runs (162 atoms): 65 to 1,123 s each on 4 vCPUs (AMD EPYC, AMD EPYC 9755, Intel Xeon).", "r²SCAN relaxation and single point, in our DFT code, 5 runs (162 atoms): 172 to 1,087 s each on 8 vCPUs (AMD EPYC, AMD EPYC 9755, Intel Xeon).", "single points in HSE06, DD-PBE0, HISS, with the search for lower states, in our DFT code, 3 runs (162 atoms): 37 to 151 s each on one H100.", "HSE06 relaxation and single point, in our DFT code, 3 runs (162 atoms): 21 to 61 s each on one H100.", "r²SCAN force constants by finite differences, in our DFT code, 3 runs (162 atoms): 218 to 854 s each on 8 vCPUs (AMD EPYC, AMD EPYC 9755, Intel Xeon).", "the molecule O₂ in each method, in our DFT code (2 atoms): 54 s on one H200.", "the molecule H₂ in each method, in our DFT code (2 atoms): 43 s on one H200.", "single points in HSE06, DD-PBE0, HISS, with the search for lower states, in our DFT code (162 atoms): 48 s on one H200.", "HSE06 relaxation and single point, in our DFT code (162 atoms): 26 s on one H200.", "single points in r²SCAN, HSE06, DD-PBE0, HISS, with the search for lower states, in our DFT code (162 atoms): 102 s on one H200.", "single points in HSE06, with the search for lower states, in our DFT code (162 atoms): 33 s on one H200."]}